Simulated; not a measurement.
{"formula": "HfRuIrIn", "space_group": "F-43m", "property": "plasma frequency and Fermi velocity", "method": {"name": "r²SCAN", "program": "The DFT code and BoltzTraP2 26.3.1", "known_error": "In our tests on 28 metals, its plasma frequencies missed the measured ones by 13% in the median and were mostly too high, most of all in the magnets Fe and FeSn, at 1.7 and 2.6 times the measured."}, "notes": ["BoltzTraP2 interpolated the bands from 680 irreducible k-points. The sums over the Fermi surface are at 300 K, without spin–orbit coupling. The plasma frequency is Drude's, unscreened. All electrons are taken to have one mean free path λ, which isn't calculated. Correlations that make electrons heavier are left out."], "values": {"plasma_frequency_eV": 1.61, "rms_fermi_velocity_1e5_m_per_s": 4.2, "resistivity_times_mean_free_path_1e-16_ohm_m2": 91.8}, "structure": {"cell": {"a": 6.433}, "sites": [["Hf", "4a", 0, 0, 0], ["Ru", "4c", 0.25, 0.25, 0.25], ["Ir", "4d", 0.75, 0.75, 0.75], ["In", "4b", 0.5, 0.5, 0.5]], "relaxed_in": "r²SCAN", "starting_structure": "a calculated one from the Open Quantum Materials Database"}, "ground_state": {"method": "r²SCAN", "program": "dft", "energy_above_hull_meV_per_atom": 0, "magnetic_order": "none"}, "notes_on_the_results": {"notes": ["On their own k-mesh, these sums have 0.094 states per eV and atom at the Fermi level."]}, "run_times": {"this_property": ["r²SCAN single point with band energies, 7 runs (4 atoms, 9×9×9 k-mesh): from 9 s (bands at 47 k-points) to 21 s (bands at 680 k-points) on 4 vCPUs (AMD EPYC), summing to 88 s.", "BoltzTraP2, band interpolation and Boltzmann transport, 4 runs (4 atoms, 5 bands): from 8 s (47 irreducible k-points) to 15 s (680 irreducible k-points) on 4 vCPUs (AMD EPYC), summing to 41 s.", "Together these used 8.6 vCPU-minutes."]}}